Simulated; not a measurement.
{"material": "amorphous Ca₂Y₂O₅ on 4H-SiC", "family": "amorphous insulators on GaN and silicon carbide", "design": {"channel": "4H-SiC", "host": "Y", "guest": "Ca", "share": 0.5, "nitrogen": 0}, "what": "one cell of amorphous Ca₂Y₂O₅", "formula": "Ca24Y24O60", "method": "Quenched from the melt with the learned potential PET-MAD, which also gave the vibrations, and relaxed with its cell in r²SCAN (our DFT code). The gap with vibrations is from one snapshot, so its difference from the gap at rest is noisy. A gap is at Γ. It passes over one filled level for every 20 anions, and up to as many empty ones that are spread over fewer than ten atoms. The optical permittivity is from r²SCAN in VASP.", "check_against_measurements": {"summary": "Barriers for holes were compared with 18 photoemission values from three groups, mostly of simple oxides on GaN. A change of insulator within one group's values was 0.63 eV off, against 1.03 eV for predicting no change, but among the metal oxides alone it was hardly better than predicting no change. Barriers for electrons failed the same check (1.6 eV off, no better than no change), and oxynitrides, the interface's own dipole and the other properties are unchecked.", "properties": {"barrier for holes": {"bar": "missed, with an error in a change of 0.63 eV, where 0.5 was allowed and predicting no change gives 1.03", "least_change_taken_as_resolved": "0.65 eV"}}, "failed": {"barrier for electrons": "an error in a change of 1.63 eV, against a bar of 0.50 and 1.60 for predicting no change"}}, "known_limit": "Against 12 measured cases on GaN and SiC, ten of this method's conduction edges were within about 0.8 eV, as often high as low. MgO's was about 3 eV too low, and that of an oxide of Al and Ti 1.5 eV too high. So a change in the barrier for electrons between insulators was no better than predicting none.", "caveats": ["By our own rule, a cell is partly crystallised if its cations' strongest Bragg peak is over half a perfect crystal's. Glassy ones have 0.15 to 0.4 of it, and some lie between.", "The hybrid's gaps of these glasses can miss those of real films by about 2 eV either way. Silica's is 9.9 eV against a measured 8.9 (Afanas'ev and Stesmans, 2000), and MgO's barriers on GaN are 2.3 eV for holes and 0.1 for electrons, against a measured 1.2 and 2.8 (Supardan and colleagues, 2019)."], "quench_ps": 14.4, "partly_crystallised": false, "density_g_cm3": 4.003, "optical_permittivity_zz": 3.546, "gap_ev": {"r2scan": 3.536, "hse06": 4.52, "dielectric_dependent_pbe0": 5.523, "dielectric_dependent_pbe0_with_vibrations": 5.301}, "cations": {"Ca": {"anions_around": 5.458, "median_bond_angstrom": 2.352}, "Y": {"anions_around": 6.042, "median_bond_angstrom": 2.302}}, "largest_force_left_ev_angstrom": 0.053, "structure_from_learned_potential": {"lattice_angstrom": [[11.901, 0.0, 0.0], [0.0, 11.901, 0.0], [0.0, 0.0, 11.901]], "sites_fractional": [["Ca", 0.0378, 0.8405, 0.2752], ["O", 0.4567, 0.4998, 0.6825], ["O", 0.4364, 0.9993, 0.6875], ["Ca", 0.3643, 0.3307, 0.6918], ["Y", 0.9658, 0.3811, 0.1877], ["O", 0.5967, 0.616, 0.2419], ["O", 0.4672, 0.7456, 0.6989], ["Y", 0.2411, 0.6349, 0.212], ["O", 0.9437, 0.8631, 0.6732], ["O", 0.2462, 0.684, 0.6069], ["O", 0.1474, 0.7689, 0.0981], ["O", 0.0636, 0.356, 0.3447], ["O", 0.5441, 0.4927, 0.4627], ["O", 0.6739, 0.8832, 0.4421], ["Y", 0.8244, 0.9579, 0.7762], ["Ca", 0.5587, 0.8306, 0.8386], ["Y", 0.3174, 0.8126, 0.0139], ["O", 0.4248, 0.6975, 0.9388], ["Ca", 0.9021, 0.3595, 0.9023], ["Ca", 0.8338, 0.5018, 0.6143], ["O", 0.084, 0.2335, 0.1509], ["Ca", 0.1261, 0.6076, 0.4806], ["Ca", 0.2145, 0.3297, 0.4594], ["Y", 0.7846, 0.9752, 0.3091], ["Y", 0.8202, 0.7927, 0.5493], ["Y", 0.4362, 0.1573, 0.3365], ["O", 0.8957, 0.0261, 0.9535], ["Y", 0.5855, 0.6285, 0.6133], ["O", 0.6967, 0.5449, 0.7299], ["O", 0.3644, 0.4973, 0.1358], ["O", 0.3897, 0.7652, 0.1902], ["O", 0.5723, 0.2616, 0.6787], ["Ca", 0.9377, 0.1102, 0.1316], ["Ca", 0.3002, 0.8944, 0.3072], ["O", 0.1138, 0.1613, 0.5205], ["Y", 0.5459, 0.6233, 0.0568], ["O", 0.6082, 0.1425, 0.4259], ["O", 0.2646, 0.2154, 0.3043], ["O", 0.8249, 0.3983, 0.2955], ["Y", 0.578, 0.0061, 0.5472], ["Ca", 0.1039, 0.7635, 0.7188], ["O", 0.2024, 0.9321, 0.6397], ["Ca", 0.2943, 0.0912, 0.5678], ["Ca", 0.345, 0.6195, 0.7837], ["Y", 0.4735, 0.3314, 0.0464], ["Y", 0.2387, 0.1076, 0.1337], ["O", 0.9219, 0.1014, 0.6887], ["Ca", 0.2303, 0.2574, 0.9113], ["O", 0.4039, 0.9807, 0.4466], ["O", 0.1777, 0.737, 0.3493], ["Y", 0.0634, 0.216, 0.6931], ["Ca", 0.5306, 0.1283, 0.8089], ["Ca", 0.0817, 0.1521, 0.335], ["O", 0.099, 0.5099, 0.1421], ["Ca", 0.0526, 0.6266, 0.9823], ["O", 0.7196, 0.8049, 0.7105], ["O", 0.9196, 0.8912, 0.4211], ["O", 0.9332, 0.5334, 0.8664], ["O", 0.3061, 0.267, 0.0798], ["O", 0.2099, 0.4326, 0.6147], ["O", 0.6908, 0.0552, 0.6855], ["O", 0.5635, 0.1729, 0.0036], ["O", 0.8831, 0.1426, 0.325], ["O", 0.0776, 0.3297, 0.8382], ["O", 0.9215, 0.7877, 0.939], ["O", 0.2449, 0.1672, 0.7405], ["O", 0.8543, 0.2769, 0.0727], ["O", 0.1865, 0.8489, 0.876], ["O", 0.3884, 0.2521, 0.5046], ["Y", 0.567, 0.3175, 0.5105], ["Y", 0.5446, 0.0076, 0.0831], ["O", 0.6709, 0.9746, 0.9273], ["Y", 0.0739, 0.4911, 0.7354], ["Y", 0.2765, 0.9953, 0.8103], ["Y", 0.0504, 0.9073, 0.9889], ["O", 0.7491, 0.2716, 0.8379], ["O", 0.1642, 0.6075, 0.8357], ["Y", 0.5531, 0.7748, 0.3155], ["Y", 0.7713, 0.2228, 0.6679], ["O", 0.2741, 0.4966, 0.355], ["O", 0.4171, 0.9534, 0.9447], ["O", 0.4534, 0.7205, 0.4605], ["O", 0.723, 0.0824, 0.1533], ["O", 0.5255, 0.3025, 0.2531], ["O", 0.6726, 0.7284, 0.9738], ["O", 0.1451, 0.9937, 0.2476], ["Ca", 0.4644, 0.4805, 0.292], ["Ca", 0.0249, 0.9839, 0.5603], ["O", 0.9059, 0.9164, 0.1684], ["O", 0.9409, 0.3437, 0.6438], ["Y", 0.7451, 0.1535, 0.9796], ["O", 0.1761, 0.0595, 0.9676], ["Ca", 0.5907, 0.4114, 0.809], ["O", 0.401, 0.0331, 0.1979], ["Ca", 0.7959, 0.6628, 0.8418], ["Ca", 0.3615, 0.551, 0.5227], ["Y", 0.3584, 0.8267, 0.5815], ["Ca", 0.7096, 0.5234, 0.3643], ["O", 0.586, 0.4641, 0.993], ["O", 0.4161, 0.3089, 0.8694], ["O", 0.6465, 0.8775, 0.1892], ["O", 0.9921, 0.6142, 0.6123], ["Ca", 0.7161, 0.2441, 0.255], ["Y", 0.7765, 0.8669, 0.0425], ["O", 0.7466, 0.3464, 0.5226], ["Y", 0.2237, 0.3717, 0.2025], ["Ca", 0.9108, 0.3031, 0.4434], ["O", 0.7459, 0.6353, 0.5037]]}, "structure_after_r2scan": {"lattice_angstrom": [[11.79, 0.013, 0.086], [0.013, 11.923, 0.024], [0.086, 0.024, 11.968]], "sites_fractional": [["Ca", 0.0384, 0.841, 0.2742], ["O", 0.4564, 0.5023, 0.6836], ["O", 0.4366, 0.0006, 0.6879], ["Ca", 0.3652, 0.3298, 0.6925], ["Y", 0.9654, 0.3799, 0.1878], ["O", 0.5965, 0.6155, 0.2421], ["O", 0.4658, 0.7477, 0.7013], ["Y", 0.2411, 0.6355, 0.2136], ["O", 0.9431, 0.8633, 0.6711], ["O", 0.2453, 0.6838, 0.6075], ["O", 0.1461, 0.7676, 0.1002], ["O", 0.0628, 0.3548, 0.3429], ["O", 0.5425, 0.4889, 0.461], ["O", 0.6751, 0.8839, 0.4412], ["Y", 0.824, 0.9587, 0.7747], ["Ca", 0.5585, 0.8303, 0.84], ["Y", 0.3172, 0.8148, 0.0163], ["O", 0.4239, 0.6982, 0.9416], ["Ca", 0.8977, 0.3624, 0.9046], ["Ca", 0.8339, 0.5026, 0.6113], ["O", 0.084, 0.2328, 0.152], ["Ca", 0.1258, 0.6108, 0.4819], ["Ca", 0.2136, 0.3298, 0.4589], ["Y", 0.7848, 0.9759, 0.3075], ["Y", 0.8202, 0.794, 0.5479], ["Y", 0.4369, 0.1563, 0.3365], ["O", 0.8968, 0.0248, 0.9525], ["Y", 0.5852, 0.6308, 0.6147], ["O", 0.6978, 0.5464, 0.7294], ["O", 0.3658, 0.4996, 0.1372], ["O", 0.3902, 0.7658, 0.1914], ["O", 0.5712, 0.263, 0.6785], ["Ca", 0.9396, 0.1099, 0.1295], ["Ca", 0.3004, 0.8959, 0.3076], ["O", 0.1147, 0.1608, 0.5199], ["Y", 0.5449, 0.6225, 0.0581], ["O", 0.6094, 0.1418, 0.4252], ["O", 0.2654, 0.2164, 0.303], ["O", 0.8223, 0.3966, 0.2958], ["Y", 0.5785, 0.0052, 0.5469], ["Ca", 0.1022, 0.7642, 0.721], ["O", 0.2019, 0.9319, 0.6424], ["Ca", 0.2956, 0.0908, 0.57], ["Ca", 0.3456, 0.6216, 0.7874], ["Y", 0.4735, 0.331, 0.0437], ["Y", 0.2404, 0.1098, 0.1343], ["O", 0.9227, 0.1021, 0.6885], ["Ca", 0.2262, 0.2553, 0.9119], ["O", 0.4037, 0.9796, 0.4474], ["O", 0.178, 0.7391, 0.3508], ["Y", 0.0636, 0.2185, 0.6914], ["Ca", 0.5333, 0.1277, 0.8082], ["Ca", 0.082, 0.1513, 0.3351], ["O", 0.0984, 0.5102, 0.1434], ["Ca", 0.0525, 0.627, 0.9829], ["O", 0.7179, 0.8052, 0.7086], ["O", 0.9211, 0.8937, 0.4199], ["O", 0.9326, 0.5347, 0.869], ["O", 0.3042, 0.2698, 0.0776], ["O", 0.2094, 0.4277, 0.6164], ["O", 0.6911, 0.0562, 0.6832], ["O", 0.563, 0.1715, 0.0029], ["O", 0.8832, 0.1424, 0.3211], ["O", 0.0744, 0.3296, 0.8383], ["O", 0.923, 0.7867, 0.938], ["O", 0.2446, 0.1667, 0.7421], ["O", 0.8533, 0.2758, 0.0733], ["O", 0.1882, 0.847, 0.8774], ["O", 0.3879, 0.2503, 0.504], ["Y", 0.5679, 0.3147, 0.5094], ["Y", 0.545, 0.007, 0.0828], ["O", 0.6724, 0.974, 0.9252], ["Y", 0.0732, 0.4914, 0.7367], ["Y", 0.2775, 0.9943, 0.8111], ["Y", 0.05, 0.9068, 0.9916], ["O", 0.7474, 0.2706, 0.8381], ["O", 0.1637, 0.6064, 0.8356], ["Y", 0.5536, 0.7739, 0.3156], ["Y", 0.772, 0.2246, 0.6686], ["O", 0.2726, 0.4977, 0.3563], ["O", 0.4185, 0.9532, 0.9446], ["O", 0.4573, 0.7195, 0.4646], ["O", 0.7237, 0.0806, 0.1505], ["O", 0.525, 0.3003, 0.2498], ["O", 0.6724, 0.7286, 0.9736], ["O", 0.1454, 0.994, 0.2464], ["Ca", 0.4652, 0.4774, 0.2913], ["Ca", 0.0267, 0.9839, 0.5605], ["O", 0.9081, 0.9146, 0.1654], ["O", 0.9408, 0.3445, 0.6421], ["Y", 0.7468, 0.1515, 0.9784], ["O", 0.1773, 0.057, 0.9711], ["Ca", 0.5897, 0.413, 0.8079], ["O", 0.4018, 0.0332, 0.1988], ["Ca", 0.7968, 0.6641, 0.8398], ["Ca", 0.3612, 0.5498, 0.5242], ["Y", 0.3579, 0.8256, 0.5824], ["Ca", 0.7088, 0.5237, 0.3651], ["O", 0.5855, 0.4653, 0.9905], ["O", 0.4155, 0.3104, 0.8695], ["O", 0.6473, 0.8768, 0.1891], ["O", 0.9914, 0.615, 0.6148], ["Ca", 0.7161, 0.2435, 0.2499], ["Y", 0.7773, 0.8662, 0.0413], ["O", 0.7468, 0.3478, 0.5245], ["Y", 0.2236, 0.3736, 0.2028], ["Ca", 0.9085, 0.3009, 0.4409], ["O", 0.7468, 0.6363, 0.5016]]}, "run_times": ["r²SCAN and HSE06 on the channel's crystal in our DFT code (8 atoms): 8 s on 16 vCPUs (Intel Xeon).", "melt, quench and vibrations of the glass with PET-MAD, 6 runs (108 atoms): 1,524 to 2,472 s each on 4 vCPUs (AMD EPYC).", "r²SCAN relaxation of the glass in our DFT code, 6 runs (108 atoms): 68 to 1,044 s each on 16 vCPUs (AMD EPYC, Intel Xeon).", "levels of the glass in our DFT code, once with HSE06 and twice with dielectric-dependent PBE0, 6 runs (108 atoms): 237 to 652 s each on 16 vCPUs (AMD EPYC, Intel Xeon).", "melt and quench of the insulator on the channel with PET-MAD, 10 runs (279 atoms): 643 to 1,444 s each on 16 vCPUs (AMD EPYC, Intel Xeon).", "r²SCAN relaxation of the stack in our DFT code, 10 runs (375 atoms): 232 to 498 s each on 16 vCPUs (AMD EPYC, Intel Xeon)."]}